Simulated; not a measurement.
{"formula": "NaLiYb2F8", "space_group": "Cmcm", "property": "band gap and magnetic moments under pressure", "method": {"name": "r²SCAN, from cells of slightly less and more volume with the shape and atoms relaxed, at 0 K", "program": "dft", "known_error": "In our tests of r²SCAN on nine mostly stiff crystals without moments, the gap's dE/d ln V was on average 1.0 eV from the measured one and its dE/dP 7 meV per GPa, though a soft crystal's error per GPa can be many times that, and those tests say nothing of a magnet's slopes."}, "notes": ["The slopes leave out spin–orbit coupling, which can change them.", "The remaining notes are on the crystal's structure and ground state.", "r²SCAN binds trivalent Yb too weakly, by about 0.6 eV for each Yb atom beyond its usual error, and divalent YbCl₂ by 0.4, in our tests against measurement. It also puts Yb's filled 4f levels too high, which narrows the gap of a compound of divalent Yb or closes it.", "Beside the open 4f shell of trivalent Ce, Eu or Yb, the gap in r²SCAN usually opens at the 4f levels, and was 4 to 8 times too narrow in our tests on five oxides.", "With spin–orbit coupling a gap in r²SCAN is usually too narrow, so it needn't be nearer the real one than the gap without.", "r²SCAN can choose the wrong magnetic order, or give one to a crystal that really has none."], "caution": "Some of these results are doubtful; see the notes after them.", "structure": {"cell": {"a": 10.312, "b": 8.193, "c": 6.941}, "sites": [["Na", "4c", 0, 0.3412, 0.25], ["Li", "4a", 0, 0, 0], ["Yb", "8g", 0.1873, 0.7368, 0.25], ["F", "4c", 0, 0.6099, 0.25], ["F", "4c", 0, 0.9141, 0.25], ["F", "8g", 0.2185, 0.4733, 0.25], ["F", "16h", 0.1375, 0.2004, 0.0507]], "relaxed_in": "r²SCAN", "starting_structure": "a measured one from the Crystallography Open Database"}, "values": {"gap_slope_with_pressure_meV_per_GPa": -1.2, "gap_slope_with_log_volume_eV": 0.11, "least_direct_gap_slope_with_log_volume_eV": 0.01, "log_moment_slope_with_log_volume": 0.0, "hydrostatic_bulk_modulus_GPa": 88.6}, "ground_state": {"method": "r²SCAN", "program": "dft", "energy_above_hull_meV_per_atom": 15, "band_gap_eV": 1.14, "band_gap_with_spin_orbit_eV": 0.82, "magnetic_order": "ferromagnetic", "kind_of_order_is_decided_in_this_method": false}, "notes_on_the_results": {"notes": ["With 2% less and more volume (steps of 0.02 in ln V), and the shape and atoms relaxed, in the same magnetic order, the pressure changes by +1.85 and −1.70 GPa, which is a bulk modulus of 88.6 GPa. Each 1% of volume changes a by 0.31%, b by 0.33% and c by 0.36%.", "The r²SCAN gap changes by −3 meV when squeezed and by +2 meV when stretched, so dE/d ln V is 0.11 eV and dE/dP is −1.2 meV per GPa.", "The least direct gap changes by 0 meV when squeezed and by 0 meV when stretched, so its dE/d ln V is 0.01 eV and its dE/dP is −0.1 meV per GPa.", "The integral of the spin density's size, which is 0.17 μB per atom, changes by +0.01% when squeezed and by 0.00% when stretched, so d ln m/d ln V is 0.00. The net moment doesn't change.", "Its elastic constants didn't settle whether the structure is mechanically stable, and these results are for it with its symmetry kept.", "A slope of under 1 eV in the volume is within the method's error, so even its sign is unsure.", "The remaining notes are on the crystal's structure and ground state.", "The magnetic order is undecided, since the lowest states are too close to rank with confidence."]}, "run_times": {"this_property": ["r²SCAN relaxation in a fixed cell, 6 runs (24 atoms, 144 k-points, spin-polarised): from 97 s (1 step) to 4.7 min (6 steps) on 16 vCPUs (AMD EPYC), summing to 17 min.", "r²SCAN single point with band energies, 3 runs (24 atoms, 144 k-points, spin-polarised): from 25 s (bands at 41 k-points) to 29 s (bands at 40 k-points) on 16 vCPUs, summing to 79 s.", "Together these used 5.0 vCPU-hours."]}}